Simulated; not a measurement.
{"formula": "BaEuAl4O8", "space_group": "P-31m", "property": "effective masses", "method": {"name": "r²SCAN without spin–orbit coupling or phonons, as the bare bands' conductivity masses, averaged over each edge's carriers at 300 K", "program": "The DFT code and BoltzTraP2 26.3.1", "known_error": "We have no test on magnets or on bands as narrow as its holes', whose masses depend strongly on the functional, and whose real carriers often hop as small polarons."}, "notes": ["A carrier's mass is the harmonic mean over directions.", "The distance to the next band is the least at one k-point, among the states within 0.1 eV of the edge.", "A density-of-states mass is that of one band with both spins which would hold as many carriers.", "Spin–orbit coupling on its heavy atoms can change the masses markedly.", "The moments are held in their order, which a real crystal may have lost at 300 K. Another order, even of nearly the same energy, can halve or double a heavy mass.", "Values are capped at 50 mₑ. A heavier mass is only rough, and the interpolation's noise can make it far too light.", "r²SCAN puts europium's filled 4f states too high, so the holes here may be theirs where a real crystal's aren't.", "The remaining notes are on the crystal's structure and ground state.", "r²SCAN can make the volume of a compound of divalent Eu 5% too small.", "r²SCAN puts europium's filled 4f states too high, so the real gap may be much wider than r²SCAN's.", "r²SCAN can choose the wrong magnetic order, or give one to a crystal that really has none."], "caution": "Some of these results are doubtful; see the notes after them.", "structure": {"cell": {"a": 5.274, "c": 7.881}, "sites": [["Ba", "1a", 0, 0, 0], ["Eu", "1b", 0, 0, 0.5], ["Al", "4h", "1/3", "2/3", 0.2218], ["O", "2c", "1/3", "2/3", 0], ["O", "6k", 0.3631, 0, 0.2877]], "relaxed_in": "r²SCAN", "starting_structure": "a calculated one, made by putting other elements into a structure from the Materials Project or the Crystallography Open Database and relaxing it with the learned potential PET-OMat"}, "values": {"electron_mass_mₑ": 0.42, "electron_masses_by_direction_mₑ": {"in the ab plane": 0.42, "along c": 0.41}, "electron_density_of_states_mass_mₑ": 0.26, "effective_density_of_conduction_states_at_300_K_per_cm3": 3.3e+18, "conduction_bottom_at": "Γ", "distance_to_the_next_conduction_band_of_its_spin_eV": 1.8, "distance_to_the_conduction_bottom_of_the_other_spin_eV": 0.15, "hole_mass_mₑ": "over 50", "hole_masses_by_direction_mₑ": {"in the ab plane": "over 50", "along c": "over 50"}, "hole_density_of_states_mass_mₑ": "over 50", "valence_top_at": "A", "distance_to_the_next_valence_band_of_its_spin_eV": 0.0, "distance_to_the_valence_top_of_the_other_spin_eV": "over 3"}, "ground_state": {"method": "r²SCAN", "program": "dft", "energy_above_hull_meV_per_atom": 17, "magnetic_order": "ferromagnetic", "kind_of_order_is_decided_in_this_method": false}, "notes_on_the_results": {"notes": ["The valence band comes within 0.02 eV of its top at Γ too.", "Holes, whose edge lies at A: 660 mₑ in the ab plane and 360 along c, with a harmonic mean of 510. Their band comes within 0.02 eV of that edge at Γ, where the gap counts as direct. Their density-of-states mass, that of one band with both spins which would hold as many carriers as all their valleys do, is 51 mₑ. Two bands of one spin meet at the edge, to within 5 meV. The other spin's edge lies about 4.95 eV lower.", "The gap of these bands, 0.15 eV, is well under HSE06's, 2.21, so their edges may be other states than the real ones, or have other shapes.", "The remaining notes are on the crystal's structure and ground state.", "The crystal lies 17 meV per atom above another structure of this formula, one built by analogy with a form of BaSrAl₄O₈, in space group Imm2.", "The magnetic order is undecided, since the lowest states are too close to rank with confidence.", "The gap depends on the order: in r²SCAN and on the same k-points, another state, with opposed spins and no net moment, has a gap that is 0.06 eV wider."]}, "run_times": {"this_property": ["r²SCAN single point with band energies, 6 runs (14 atoms, 192 k-points, spin-polarised): from 9 s (bands at 40 k-points) to 44 s (bands at 320 k-points) on 16 vCPUs, summing to 1.9 min.", "BoltzTraP2, band interpolation and Boltzmann transport (14 atoms, 9 bands, 129 irreducible k-points): 20 s on 4 vCPUs (AMD EPYC).", "Together these used 32 vCPU-minutes."]}}